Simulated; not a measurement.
{"formula": "La2CuSb4", "space_group": "P-4m2", "property": "electron–phonon coupling and superconductivity", "method": {"name": "Harmonic phonons and their coupling to the electrons by linear response in PBEsol, with spin–orbit coupling, and then the isotropic Eliashberg equations, with an assumed μ* of 0.13, the conventional value (arXiv:cond-mat/9604124), which we take at the phonons' root mean square energy", "program": "dft", "known_error": "In our tests on 11 heavy superconductors it gave 0.4 to 3.4 times the measured transition temperatures, and typically 0.8 times."}, "notes": ["The mesh of phonons stands for a supercell 12 Å wide. The electrons' smearing of 0.4 eV, with which the phonons were calculated, can hide a weak charge-density wave. For the sums over the Fermi surface, the phonons and their coupling were interpolated onto a much denser mesh.", "The anisotropic transition temperature is from equations that let the gap vary over the Fermi surface, and follow the density of states away from the Fermi level.", "With an eighth of the points on the mesh for the Fermi surface, λ comes out within 1%. The full mesh's density of states is within 3% of the converged one. The phonons' own mesh wasn't refined. At q = (0, 0, 0.5), q = (0.5, 0, 0.5) and q = (0.5, 0.5, 0.5) in the reciprocal axes of the cell that is given, where a distortion would double the primitive cell, the phonons are merely interpolated, so an instability there could be missed.", "A transition temperature of zero means that none was found down to 0.1 K.", "It's in PBEsol since we don't run r²SCAN's linear response with spin–orbit coupling."], "caution": "Some of these results are doubtful; see the notes after them.", "values": {"electron_phonon_coupling_lambda": 0.34, "lambda_by_the_element_that_moves": {"La": 0.1, "Cu": 0.02, "Sb": 0.21}, "three_lowest_branches_share_of_lambda_percent": 18, "most_strongly_coupled_share_of_the_zone_that_gives_half_of_lambda_percent": 39, "superconducting_temperature_K": 0.0, "superconducting_temperature_at_other_mu_star_K": {"0.10": 0.16, "0.16": 0}, "superconducting_temperature_anisotropic_K": 0.11, "sommerfeld_coefficient_with_phonon_enhancement_mJ_per_K2_per_mol_of_formula_units": 9.0, "states_of_both_spins_at_fermi_level_per_eV_per_atom": 0.41, "plasma_energy_eV": 4.3, "root_mean_square_fermi_speed_1e6_m_per_s": 0.68, "coupling_weighted_logarithmic_mean_phonon_energy_meV": 11, "coupling_weighted_root_mean_square_phonon_energy_meV": 13, "lambda_times_mean_square_phonon_energy_meV2": 55, "phonon_energy_below_which_half_of_lambda_lies_meV": 12, "highest_phonon_energy_meV": 26}, "structure": {"cell": {"a": 4.412, "c": 9.921}, "sites": [["La", "2g", 0, 0.5, 0.2364], ["Cu", "1a", 0, 0, 0], ["Sb", "1c", 0.5, 0.5, 0.5], ["Sb", "1d", 0, 0, 0.5], ["Sb", "2g", 0, 0.5, 0.8686]], "relaxed_in": "r²SCAN+rVV10", "starting_structure": "a calculated one from the Alexandria database"}, "ground_state": {"method": "r²SCAN+rVV10", "program": "dft", "energy_above_hull_meV_per_atom": 6, "magnetic_order": "none"}, "notes_on_the_results": {"notes": ["The values aren't for the structure given, but for the one to which it relaxes again in PBEsol without dispersion forces or spin–orbit coupling, where its volume is 3.1% smaller."]}, "run_times": {"this_property": ["PBEsol single point, 2 runs (7 atoms): 5 s (75 k-points) and 13 s (486 k-points) on 4 vCPUs (AMD EPYC).", "PBEsol relaxation, 2 runs (7 atoms): 27 s (196 k-points, 5 steps) and 32 s (486 k-points, 4 steps) on 4 vCPUs (Intel Xeon).", "PBEsol+SOC DFPT electron–phonon coupling with its ground state, Boltzmann resistivity and Eliashberg equations (7 atoms, 216 k-points, 8-point q-mesh, 4,096-point fine k- and q-mesh): 2.2 h on 60 vCPUs (Intel Xeon).", "Together these used 132 vCPU-hours."]}}